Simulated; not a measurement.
{"formula": "ZrNiRhIr", "space_group": "Pmmm", "property": "orbital make-up of the electronic states", "method": {"name": "r²SCAN, with Löwdin's projections of the states", "program": "our DFT code", "known_error": "In our tests on 61 crystals, our DFT code and VASP agreed within 0.05 eV on a centre and 1 point on a share nine times in ten, but another choice of orbitals often changes a share by 10 to 60% of itself, and typically moves a centre by 0.1 eV, or by 0.3 for an early metal's d and 0.7 for a metal's p."}, "notes": ["Our DFT code projects the states on free atoms' orbitals, made orthogonal by Löwdin's method, and our own script averages over energy, so counts and shares are approximate.", "A shell's centre is the mean energy of the middle 80% of its filled states, over all its element's atoms, and its marks are the means around their 10% and 90% points. Its count includes its share of the bonds, so a formally empty shell has one too.", "Energies are from the Fermi level, and states are counted down to −12 eV, or −17 for Zr 4d. A shell may have gaps between its marks, so its centre is a mean and needn't be a level. Weight in a distant band can pull a mark far out, and the centre too.", "Densities of states are of both spins, and are converged to about 5%, except beside narrow peaks and in dips. Those at the Fermi level are averaged over about 0.1 eV, so beside a steep edge they take in its tail.", "The rest of the states lies in shells that aren't named, such as most elements' outer s, or in no orbital, as between the atoms. Most metals' empty p shells aren't projected on, so their neighbours' counts and shares take in part of that weight.", "These states are calculated without spin–orbit coupling, which would split Ir 5d."], "caution": "The crystal's structure or ground state is in some doubt; see the notes after the results.", "structure": {"cell": {"a": 3.784, "b": 3.908, "c": 3.951}, "sites": [["Zr", "1a", 0, 0, 0], ["Ni", "1g", 0, 0.5, 0.5], ["Rh", "1f", 0.5, 0.5, 0], ["Ir", "1d", 0.5, 0, 0.5]], "relaxed_in": "r²SCAN", "starting_structure": "a calculated one from the Alexandria database"}, "values": {"filled_shells": {"Zr 4d": {"electrons_per_atom": 3.0, "centre_eV": -3.1, "lower_mark_eV": -5.2, "upper_mark_eV": -0.7}, "Ni 3d": {"electrons_per_atom": 8.8, "centre_eV": -1.82, "lower_mark_eV": -3.6, "upper_mark_eV": -0.7}, "Rh 4d": {"electrons_per_atom": 8.3, "centre_eV": -2.75, "lower_mark_eV": -4.7, "upper_mark_eV": -0.8}, "Ir 5d": {"electrons_per_atom": 8.0, "centre_eV": -2.88, "lower_mark_eV": -4.8, "upper_mark_eV": -0.8}}, "states_at_the_fermi_level_per_eV_per_atom": 0.8, "mean_states_per_eV_per_atom_in_ranges_from_the_fermi_level": {"−1.5 to 0 eV": 1.39, "−0.3 to 0 eV": 0.86, "0 to 0.3 eV": 0.69, "0 to 1.5 eV": 0.33}, "shares_at_the_fermi_level_percent": {"Ir 5d": 28, "Rh 4d": 26, "Ni 3d": 26, "Zr 4d": 9, "the rest": 11}, "states_at_the_fermi_level_per_eV_per_atom_of_its_element": {"Zr 4d": 0.28, "Ni 3d": 0.82, "Rh 4d": 0.85, "Ir 5d": 0.9}}, "ground_state": {"method": "r²SCAN", "program": "our DFT code", "energy_above_hull_meV_per_atom": 16, "magnetic_order": "ferromagnetic", "kind_of_order_is_decided_in_this_method": false}, "notes_on_the_results": {"notes": ["Within 1.5 eV of the Fermi level the density of states, per eV and atom and averaged over about 0.1 eV, is highest (2.18) at the lower end of that range. Within 1.5 eV of the Fermi level it is lowest (0.077) at +1.20 eV.", "The remaining notes are on the crystal's structure and ground state.", "The magnetic order is undecided, since the lowest states are too close to rank with confidence. DFT often gives a metal weak moments that the real one lacks, so this one's may not be real."]}, "run_times": {"this_property": ["Our DFT code, r²SCAN single point with density of states (4 atoms, 9×9×9 k-mesh, 17×17×17 k-mesh for the density of states, spin-polarised): 29 s on 16 vCPUs (AMD EPYC)."]}}